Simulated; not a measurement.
{"formula": "CrPt9Al2", "space_group": "P4/mmm", "property": "plasma frequency and Fermi velocity", "method": {"name": "r²SCAN", "program": "The DFT code and BoltzTraP2 26.3.1", "known_error": "In our tests on 28 metals, its plasma frequencies missed the measured ones by 13% in the median and were mostly too high, most of all in the magnets Fe and FeSn, at 1.7 and 2.6 times the measured."}, "notes": ["BoltzTraP2 interpolated the bands from 2686 irreducible k-points. The sums over the Fermi surface are at 300 K, without spin–orbit coupling. The plasma frequency is Drude's, unscreened. All electrons are taken to have one mean free path λ, which isn't calculated. Correlations that make electrons heavier are left out.", "These are the figures of the magnetic order that is given, and can change much with that order.", "The remaining notes are on the crystal's structure and ground state.", "r²SCAN puts the magnetic metals Cr, Fe and Co too low in energy beside many of their compounds, so one that has been made can seem unstable, most of all where that element is among its competing phases.", "A non-collinear magnetic order, of which none was calculated, may be lower.", "r²SCAN can give a metal moments that are too large, or that the real one lacks, and can choose the wrong order."], "values": {"plasma_frequency_eV": 3.42, "rms_fermi_velocity_1e5_m_per_s": 2.73, "resistivity_times_mean_free_path_1e-16_ohm_m2": 12.9, "lowest_plasma_frequency_eV": 2.68, "highest_plasma_frequency_eV": 3.74, "resistivity_times_mean_free_path_along_best_axis_1e-16_ohm_m2": 10.9, "resistivity_times_mean_free_path_along_worst_axis_1e-16_ohm_m2": 20.3}, "structure": {"cell": {"a": 3.894, "c": 11.678}, "sites": [["Cr", "1a", 0, 0, 0], ["Pt", "1c", 0.5, 0.5, 0], ["Pt", "2e", 0, 0.5, 0.5], ["Pt", "2h", 0.5, 0.5, 0.3342], ["Pt", "4i", 0, 0.5, 0.1681], ["Al", "2g", 0, 0, 0.3339]], "relaxed_in": "r²SCAN", "starting_structure": "a calculated one from the Alexandria database"}, "ground_state": {"method": "r²SCAN", "program": "dft", "energy_above_hull_meV_per_atom": 17, "magnetic_order": "antiferromagnetic"}, "notes_on_the_results": {"notes": ["The plasma frequency is 3.74 eV in the ab plane and 2.68 along c, with a root mean square of 3.42. On their own k-mesh, these sums have 0.89 states per eV and atom at the Fermi level.", "The resistivity times λ is 10.9 × 10⁻¹⁶ Ω m² in the ab plane and 20.3 along c, with a harmonic mean of 12.9."]}, "run_times": {"this_property": ["r²SCAN single point with band energies, 31 runs (24 atoms, 324 k-points, spin-polarised): from 45 s (bands at 36 k-points) to 2.4 min (bands at 244 k-points) on 16 vCPUs (AMD EPYC), summing to 54 min.", "BoltzTraP2, band interpolation and Boltzmann transport, 6 runs (24 atoms): from 9 s (40 bands, 429 irreducible k-points) to 75 s (40 bands, 2,686 irreducible k-points) on 4 vCPUs (AMD EPYC), summing to 2.3 min.", "Together these used 15 vCPU-hours."]}}